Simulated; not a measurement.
{"formula": "Ag2Pd3Se6", "space_group": "C2/m", "property": "electric field gradients and quadrupole couplings", "method": {"name": "r²SCAN", "program": "dft", "known_error": "In our tests on 74 crystals, 83 quadrupole couplings of various elements lay typically 10% from the measured ones, and within 25% four times in five, though small ones can be far off."}, "notes": ["The gradients are for atoms at rest. Vzz is the tensor's principal value of largest size. A site's number counts its element's sites in the structure's order."], "caution": "Some of these results are doubtful; see the notes after them.", "values": {"sites": {"Ag": {"Vzz_1e21_V_per_m2": -2.61, "asymmetry": 0.3, "Vzz_axis": "at 15° to its shortest bond (to Se)"}, "Pd1": {"Vzz_1e21_V_per_m2": null}, "Pd2": {"Vzz_1e21_V_per_m2": null}, "Se1": {"Vzz_1e21_V_per_m2": -4.14, "asymmetry": 0.52}, "Se2": {"Vzz_1e21_V_per_m2": -4.32, "asymmetry": 0.86}}}, "structure": {"cell": {"a": 6.468, "b": 11.17, "c": 6.772, "beta": 107.85}, "sites": [["Ag", "4g", 0, 0.1681, 0], ["Pd", "2c", 0, 0, 0.5], ["Pd", "4h", 0, 0.3356, 0.5], ["Se", "4i", 0.2601, 0, 0.2919], ["Se", "8j", 0.2257, 0.1721, 0.7171]], "relaxed_in": "r²SCAN", "starting_structure": "a calculated one from the Alexandria database"}, "ground_state": {"method": "r²SCAN", "program": "dft", "energy_above_hull_meV_per_atom": 49, "magnetic_order": "none"}, "notes_on_the_results": {"notes": ["In 10²¹ V/m², Vzz comes out as +1.59 (asymmetry 0.68) at Pd1 and −1.58 (asymmetry 0.87) at Pd2. That isn't given as a value, since it's what is left of large parts that cancel, on which our codes have disagreed.", "By Löwdin's projections, Ag's d orbitals hold 9.82 electrons, and dxy + dx²−y² − (dxz + dyz)/2 − dz² is +0.03, with z along the axis of Vzz. These counts move charge from anions to cations, so they compare only between sites with like neighbours, and to about 0.03 electron. A positive imbalance makes Vzz more positive, but uneven p orbitals, which aren't counted, often outweigh it.", "At Se1 and Se2, a coarser mesh of k-points may change the gradient by up to a quarter, or by 0.04 × 10²¹ V/m² where it is small.", "Where the asymmetry is near 1, Vzz's sign and axis say little."]}, "run_times": {"this_property": ["r²SCAN single point with electric field gradients, 2 runs (11 atoms): 16 s (448 k-points) and 39 s (768 k-points) on 16 vCPUs (Intel Xeon).", "r²SCAN single point (11 atoms, 448 k-points): 43 s on 16 vCPUs (Intel Xeon).", "Together these used 26 vCPU-minutes."]}}